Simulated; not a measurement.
{"formula": "InGa3P4", "space_group": "P-43m", "property": "point defect", "of": {"defect": "P on In's site"}, "method": {"name": "DD-RSH-CAM supercell at one k-point, with the atoms held where r²SCAN left them after a search in PBEsol, and corrected for its size", "program": "VASP 6.6.1, with our DFT code for the band gap and the permittivities, and pydefect 0.10.1 for the correction", "known_error": "This sort of defect wasn't checked systematically, but donors' levels deeper than 0.1 eV were 0.4 eV from measured ones on average, and anion vacancies' 0.2 eV."}, "notes": ["Only the nearest neighbours are listed, so longer bonds may be left out.", "The remaining notes are on the crystal's structure and ground state.", "The gap in r²SCAN is typically 20 to 30% too narrow, by our tests."], "caution": "Some of these results are doubtful; see the notes after them.", "values": {"host_band_gap_eV": 2.15, "stable_charges": [2, 1, 0, -1], "transition_levels": [{"charges": "+2/+1", "above_valence_band_eV": 1.3, "below_conduction_band_eV": 0.85}, {"charges": "+1/0", "above_valence_band_eV": 1.32, "below_conduction_band_eV": 0.83}, {"charges": "0/-1", "above_valence_band_eV": 2.07, "below_conduction_band_eV": 0.08}]}, "structure": {"cell": {"a": 5.566}, "sites": [["In", "1a", 0, 0, 0], ["Ga", "3c", 0, 0.5, 0.5], ["P", "4e", 0.2602, 0.2602, 0.2602]], "relaxed_in": "r²SCAN", "starting_structure": "an ordered model of a disordered alloy, made by putting other elements into a structure from the Materials Project or the Crystallography Open Database and relaxing it with the learned potential PET-OMat"}, "ground_state": {"method": "r²SCAN", "program": "our DFT code", "energy_above_hull_meV_per_atom": 25, "magnetic_order": "none"}, "repeats": [{"of": "the study of a defect in DD-RSH-CAM", "report": ["Our DFT code repeated one DD-RSH-CAM run for each charge that counts, on the structure that was picked from VASP's runs, with its own PAW files. Counting from the valence-band top, it has (+2/+1) at 1.27 eV (1.30 eV); (+1/0) at 1.30 eV (1.32 eV); (0/−1) at 2.07 eV (2.07 eV). VASP's values are in brackets. The gap, the step from the supercell's k-point to the true valence-band top and the permittivity weren't repeated. Our DFT code's orbitals weren't examined, so VASP's runs decide which states count."], "run_times": {"this_calculation": ["Our DFT code, DD-RSH-CAM single point, 6 runs (48 atoms, 1 k-point): from 2.3 min (charged cell) to 6.5 min (spin-polarised, charged cell) on 16 vCPUs (AMD EPYC), summing to 23 min.", "pydefect, finite-size charge corrections, 4 runs: 2 s each on 4 vCPUs (Intel Xeon), summing to 8 s.", "Our DFT code, r²SCAN single point with band energies (8 atoms, 108 k-points, bands at 26 k-points): 8 s on 4 vCPUs (AMD EPYC).", "Together these used 6.1 vCPU-hours."]}}], "notes_on_the_results": {"notes": ["Charges from +2 to −2 were calculated, in a supercell of 48 atoms whose images lie 9.6 Å apart. There, at one mean-value k-point, away from Γ, VASP relaxed 19 defect structures with PBEsol, and then, with r²SCAN, the best at each charge that the defect held. A relaxation stops, often at its first step in the second functional, once it is predicted to gain under 4 meV more in the first or 8 meV in the second, and that gain is counted. One that runs out of steps may have up to 50 meV left. The size correction (after Kumagai and Oba) uses a static permittivity of 11.9.", "VASP then ran DD-RSH-CAM on five of the defect's structures and on the perfect cell, with the atoms held. Those are the states that were stable in r²SCAN or might become so, and the hybrid hasn't tested any other charge. The valence-band top is the perfect cell's highest level, moved by r²SCAN's step from its k-point to the true top, and the gap of 2.2 eV is DD-RSH-CAM's by our DFT code. DD-RSH-CAM's share of exact exchange falls from 100% at short range to 10% at long range, which is the inverse of the crystal's electronic permittivity, and is half way between at 0.4 Å.", "As the Fermi level rises through the gap, the defect's charge goes from +2 to +1, then 0, then −1. (+2/+1) lies 1.30 eV above the valence-band top and 0.85 eV below the conduction-band bottom. (+1/0) lies 1.32 eV above the valence-band top and 0.83 eV below the conduction-band bottom. (0/−1) lies 2.07 eV above the valence-band top and 0.08 eV below the conduction-band bottom.", "Counting from the valence-band top, the study from r²SCAN's energies, in HSE06's gap of 2.0 eV, has (+2/+1) at 1.13 eV; (+1/0) at 1.26 eV; (0/−1) at 1.89 eV. That puts (+2/+1) 0.92 eV, (+1/0) 0.78 eV and (0/−1) 0.15 eV below HSE06's conduction-band bottom.", "At a charge of +2, it has 4 P at 2.26 Å, where In had 4 P at 2.51 Å. At a charge of +1, with one unpaired electron and 80% of the atoms' spin on five P, it has 4 P at 2.32 to 2.36 Å, where In had 4 P at 2.51 Å. At a charge of 0, it has 3 P at 2.23 Å, where In had 4 P at 2.51 Å, and lies 1.2 Å off the site. At a charge of −1, with one unpaired electron and 57% of the atoms' spin on two P, it has 3 P at 2.25 to 2.37 Å, where In had 4 P at 2.51 Å, and lies 1.0 Å off the site.", "The charge +1 is stable by only 0.01 eV, which is within this method's error, so it may not be stable at all. The level (0/−1) lies so near the conduction-band bottom that the charge −1 may not be stable."]}, "run_times": {"this_property": ["Our DFT code, r²SCAN DFPT permittivity and Born charges with their ground state (8 atoms, 5×5×5 k-mesh, 7×7×7 k-mesh for the density and further k-points of its own for the field's response): 45 s on 4 vCPUs (AMD EPYC).", "Our DFT code, RPA@r²SCAN dielectric matrix at one q-point with its ground state (8 atoms, 4 k-points, 720 empty bands, 150 eV screening cutoff): 8 s on 16 vCPUs (AMD EPYC).", "Our DFT code, DD-RSH-CAM single point (8 atoms, 54 k-points): 18 s on 16 vCPUs (AMD EPYC).", "Our DFT code, DD-RSH-CAM's screened stand-in single point with band energies (8 atoms, 54 k-points, bands at 1 k-point): 25 s on 16 vCPUs (AMD EPYC).", "Our DFT code, r²SCAN single point (8 atoms, 54 k-points): 6 s on 4 vCPUs (AMD EPYC).", "Our DFT code, HSE06 single point with band energies (8 atoms, 54 k-points, bands at 1 k-point): 13 s on 16 vCPUs (AMD EPYC).", "Our DFT code, r²SCAN single point with band energies (8 atoms, 108 k-points, bands at 4 k-points): 6 s on 4 vCPUs (AMD EPYC).", "Our DFT code, r²SCAN DFPT Γ-point phonons, permittivity and Born charges with their ground state (8 atoms, 5×5×5 k-mesh, 7×7×7 k-mesh for the density and further k-points of its own for the field's response): 20 s on 16 vCPUs (AMD EPYC).", "pydefect, finite-size charge corrections, 21 runs: 2 s each on 4 vCPUs, summing to 42 s.", "Its runs, timed or not, include those on the perfect crystal, and the semilocal search for the defect's structures."]}}